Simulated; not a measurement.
{"formula": "Au2Sn", "space_group": "I4/mmm", "property": "orbital make-up of the electronic states", "method": {"name": "r²SCAN, with Löwdin's projections of the states", "program": "our DFT code", "known_error": "In our tests on 61 crystals, our DFT code and VASP agreed within 0.05 eV on a centre and 1 point on a share nine times in ten, but another choice of orbitals often changes a share by 10 to 60% of itself, and typically moves a centre by 0.1 eV, or by 0.3 for an early metal's d and 0.7 for a metal's p."}, "notes": ["Our DFT code projects the states on free atoms' orbitals, made orthogonal by Löwdin's method, and our own script averages over energy, so counts and shares are approximate.", "A shell's centre is the mean energy of the middle 80% of its filled states, over all its element's atoms, and its marks are the means around their 10% and 90% points. Its count includes its share of the bonds, so a formally empty shell has one too.", "Energies are from the Fermi level, and states are counted down to −12 eV, or −17 for Sn 5s and Sn 5p. A shell may have gaps between its marks, so its centre is a mean and needn't be a level. Weight in a distant band can pull a mark far out, and the centre too.", "Densities of states are of both spins, and are converged to about 5%, except beside narrow peaks and in dips. Those at the Fermi level are averaged over about 0.1 eV, so beside a steep edge they take in its tail.", "The rest of the states lies in shells that aren't named, such as most elements' outer s, or in no orbital, as between the atoms. Most metals' empty p shells aren't projected on, so their neighbours' counts and shares take in part of that weight.", "These states are calculated without spin–orbit coupling, which would split Au 5d and Sn 5p."], "values": {"filled_shells": {"Au 5d": {"electrons_per_atom": 9.7, "centre_eV": -4.7, "lower_mark_eV": -6.2, "upper_mark_eV": -3.1}, "Sn 5s": {"electrons_per_atom": 1.7, "centre_eV": -7.22, "lower_mark_eV": -10.0, "upper_mark_eV": -1.4}, "Sn 5p": {"electrons_per_atom": 2.7, "centre_eV": -4.09, "lower_mark_eV": -7.3, "upper_mark_eV": -0.7}}, "states_at_the_fermi_level_per_eV_per_atom": 0.29, "mean_states_per_eV_per_atom_in_ranges_from_the_fermi_level": {"−1.5 to 0 eV": 0.33, "−0.3 to 0 eV": 0.3, "0 to 0.3 eV": 0.28, "0 to 1.5 eV": 0.32}, "shares_at_the_fermi_level_percent": {"Sn 5p": 41, "Au 5d": 17, "Sn 5s": 12, "the rest": 29}, "states_at_the_fermi_level_per_eV_per_atom_of_its_element": {"Au 5d": 0.076, "Sn 5s": 0.1, "Sn 5p": 0.36}}, "structure": {"cell": {"a": 3.805, "c": 8.333}, "sites": [["Au", "4e", 0, 0, 0.3325], ["Sn", "2a", 0, 0, 0]], "relaxed_in": "r²SCAN", "starting_structure": "a calculated one from the Alexandria database"}, "ground_state": {"method": "r²SCAN", "program": "our DFT code", "energy_above_hull_meV_per_atom": 46, "magnetic_order": "none"}, "notes_on_the_results": {"notes": ["Within 1.5 eV of the Fermi level the density of states, per eV and atom and averaged over about 0.1 eV, is highest (0.47) at +1.20 eV. Within 1.5 eV of the Fermi level it is lowest (0.24) at +0.35 eV.", "The remaining notes are on the crystal's structure and ground state.", "Another structure of this formula, one from Alexandria in space group Pnma, lies 26 meV per atom below the crystal."]}, "run_times": {"this_property": ["Our DFT code, r²SCAN single point with density of states (3 atoms, 10×10×10 k-mesh, 19×19×19 k-mesh for the density of states): 17 s on 4 vCPUs (AMD EPYC)."]}}